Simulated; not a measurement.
{"formula": "Nb4AuC3", "space_group": "P6_3/mmc", "property": "Bader charges", "method": {"name": "r²SCAN, with Bader's analysis of the density", "program": "our DFT code", "known_error": "In our tests on over 100 crystals, our DFT code's and VASP's mean charges of an element differed by 0.01 e in the median, and by about 0.3 e at most, in perchlorates, where our DFT code's match a calculation with all the electrons."}, "notes": ["Sites are numbered by element in the order of the structure's list, and are given only where an element's atoms differ by 0.05 e or more.", "A Bader charge is not an oxidation state: in a salt it's usually smaller, and in an alloy it also counts how the atoms share the space.", "Our own script averages the atoms' charges, and gives any maximum of the density on a bond between two like atoms of a non-metal or metalloid to those atoms.", "Electrons between the atoms, as in an electride, count as an atom's unless the density has a maximum there.", "The values leave out spin–orbit coupling."], "values": {"mean_charges_e": {"Nb": 1.64, "Au": -0.98, "C": -1.86}, "charges_of_unlike_sites_e": {"Nb1": 1.47, "Nb2": 1.81, "C1": -1.82, "C2": -1.88}, "mean_basin_volumes_Å3": {"Nb": 12.0, "Au": 22.7, "C": 11.5}}, "structure": {"cell": {"a": 3.153, "c": 24.393}, "sites": [["Nb", "4e", 0, 0, 0.1557], ["Nb", "4f", "1/3", "2/3", 0.0546], ["Au", "2c", "1/3", "2/3", 0.25], ["C", "2a", 0, 0, 0], ["C", "4f", "1/3", "2/3", 0.6081]], "relaxed_in": "r²SCAN", "starting_structure": "a calculated one from the Open Quantum Materials Database"}, "ground_state": {"method": "r²SCAN", "program": "our DFT code", "energy_above_hull_meV_per_atom": 35, "magnetic_order": "none"}, "run_times": {"this_property": ["Our DFT code, r²SCAN single point with Bader charges (16 atoms, 512 k-points): 51 s on 4 vCPUs (Intel Xeon)."]}}